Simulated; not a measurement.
{"formula": "BaAg2SnS4", "space_group": "I222", "property": "surface energy and band edges", "of": {"face": "(0 1 1)", "termination": "half a plane of Ba, with S at 0.75 Å beneath it as cut"}, "method": {"name": "r²SCAN on a slab", "program": "dft", "known_error": "In our r²SCAN tests on ten faces, ionisation energies were 0.8 eV too low on average and up to 1.7 (MgO and ZnO), and seven faces' affinities 0.4 eV off on average and up to 1.2; the surface energy is untested."}, "notes": ["The cut leaves half of one plane on each side, and a face that ends in a whole plane can have very different values.", "The cut breaks 10.7 Ba–S (3.33 to 3.34 Å) and 5.3 Ag–S (2.88 Å) bonds per nm², for the two new faces together.", "The slab is bare and stoichiometric. A learned potential (PET-OMat) chose its cut and starting positions, from which r²SCAN relaxed it, with its middle held. A reconstruction may have been missed.", "The values leave out spin–orbit coupling.", "The remaining notes are on the crystal's structure and ground state.", "r²SCAN puts Cu's and Ag's filled d levels too high, so such a compound's gap is typically 0.6 to 1.1 eV too narrow, and can close."], "structure": {"cell": {"a": 6.862, "b": 7.232, "c": 8.188}, "sites": [["Ag", "4i", 0, 0, 0.3134], ["Ba", "2b", 0.5, 0, 0], ["Sn", "2d", 0, 0.5, 0], ["S", "8k", 0.2031, 0.3088, 0.1701]], "relaxed_in": "r²SCAN", "starting_structure": "a measured one from the Crystallography Open Database", "slab": {"atoms": 64, "thickness_A": 21.7, "surface_cell": {"a": 6.86, "b": 10.92, "gamma": 90.0}}}, "values": {"surface_energy_J_per_m2": 0.41, "ionisation_energy_eV": 3.46, "electron_affinity_eV": 2.64, "gap_at_face_eV": 0.82, "tensile_surface_stress_averaged_over_directions_N_per_m": 0.0, "outer_atoms_move_out_from_slab_middle_A": {"Ba": -0.54}}, "ground_state": {"method": "r²SCAN", "program": "dft", "energy_above_hull_meV_per_atom": 0, "magnetic_order": "none"}, "notes_on_the_results": {"notes": ["A calculation of the band edges in HSE06 failed."]}, "run_times": {"this_property": ["The learned potential PET-OMat, first guess at the structure, which DFT may not use (8 atoms): 7 s on 4 vCPUs (Intel Xeon).", "The learned potential PET-OMat, screening and relaxations of candidate slabs, 3 runs (at most 128 atoms): from 79 s (1 face) to 5.9 min (12 faces) on 16 vCPUs (AMD EPYC), summing to 9.3 min.", "r²SCAN relaxation in a fixed cell, 6 runs (cell with vacuum): from 29 s (24 atoms, 12 k-points, 5 steps) to 1.8 min (64 atoms, 12 k-points, 6 steps) on 16 vCPUs (AMD EPYC), summing to 5.1 min.", "r²SCAN single point, 7 runs: from 23 s (8 atoms, 200 k-points) to 63 s (24 atoms, 20 k-points, cell with vacuum) on 4 vCPUs (AMD EPYC), summing to 5.2 min.", "r²SCAN single point, 5 runs (cell with vacuum): from 29 s (40 atoms, 20 k-points) to 59 s (64 atoms, 15 k-points) on 16 vCPUs (AMD EPYC), summing to 3.6 min.", "r²SCAN single point with band energies, 3 runs (cell with vacuum): from 58 s (40 atoms, 20 k-points, bands at 16 k-points) to 2.4 min (64 atoms, 15 k-points, bands at 14 k-points) on 16 vCPUs (AMD EPYC), summing to 4.3 min.", "r²SCAN single point with band energies, 2 runs (8 atoms, bands at 1 k-point): 16 s (96 k-points) and 17 s (108 k-points) on 4 vCPUs (AMD EPYC).", "HSE06 single point (8 atoms, 96 k-points): 12 s on 16 vCPUs (AMD EPYC).", "HSE06 single point, 2 runs (24 atoms, cell with vacuum): 7.2 min (9 k-points) and 8.2 min (6 k-points) on 16 vCPUs (AMD EPYC).", "HSE06 single point, unfinished (48 atoms, 6 k-points, cell with vacuum): 5.0 h on 16 vCPUs (AMD EPYC).", "Together these used 91 vCPU-hours.", "These runs were for 3 cuts of its faces together."]}}